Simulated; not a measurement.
{"formula": "ZnAl4As4Se", "space_group": "R3m", "property": "infrared spectrum", "method": {"name": "r²SCAN, from the harmonic vibrations at Γ and the Born charges", "program": "dft", "known_error": "In our tests of r²SCAN on 200 measured infrared and Raman lines of 41 crystals, half of the frequencies were within 1.6% and nine in ten within 7%, soft ones worst, but no intensity was compared with a measurement."}, "notes": ["By symmetry, the optical modes are 9A1 + 9E, seen in both Raman and infrared spectra.", "Only a few kinds of bond are examined in naming a mode's motion, so it may also stretch others.", "The lines are at their harmonic, transverse frequencies. Stability away from Γ wasn't calculated. Intensities are areas, averaged over directions and for a mole of the formula as it's written. A relative one has the largest as 100. Brackets give the direction of the field that is absorbed. Only the main shares of the kinetic energy are given.", "The remaining notes are on the crystal's structure and ground state.", "The gap in r²SCAN is typically 20 to 30% too narrow, by our tests."], "structure": {"cell": {"a": 4.014, "c": 49.143}, "sites": [["Zn", "3a", 0, 0, 0], ["Al", "3a", 0, 0, 0.1986], ["Al", "3a", 0, 0, 0.3984], ["Al", "3a", 0, 0, 0.5984], ["Al", "3a", 0, 0, 0.7985], ["As", "3a", 0, 0, 0.0488], ["As", "3a", 0, 0, 0.2489], ["As", "3a", 0, 0, 0.4488], ["As", "3a", 0, 0, 0.8488], ["Se", "3a", 0, 0, 0.6476]], "relaxed_in": "r²SCAN", "starting_structure": "a calculated one, made by putting other elements into a structure from the Materials Project or the Crystallography Open Database and relaxing it with the learned potential PET-OMat"}, "values": {"infrared_active_lines": 18, "strongest_line_cm-1": 361, "its_intensity_km_per_mol": 1893, "total_intensity_km_per_mol": 3177, "highest_polar_longitudinal_frequency_cm-1": 397, "lines": [{"frequency_cm-1": 48, "symmetry": "E (⊥ c)", "relative_intensity": 0, "raman_active": true, "kinetic_energy": "Zn 32%, Se 29%, As 29%"}, {"frequency_cm-1": 53, "symmetry": "E (⊥ c)", "relative_intensity": 0, "raman_active": true, "kinetic_energy": "As 74%, Al 26%"}, {"frequency_cm-1": 69, "symmetry": "E (⊥ c)", "relative_intensity": 0, "raman_active": true, "kinetic_energy": "As 65%, Al 22%"}, {"frequency_cm-1": 77, "symmetry": "E (⊥ c)", "relative_intensity": 0, "raman_active": true, "kinetic_energy": "As 75%, Al 25%"}, {"frequency_cm-1": 113, "symmetry": "A1 (∥ c)", "relative_intensity": 0, "raman_active": true, "kinetic_energy": "As 63%, Zn 23%"}, {"frequency_cm-1": 119, "symmetry": "A1 (∥ c)", "relative_intensity": 0, "raman_active": true, "kinetic_energy": "As 52%, Se 27%, Al 20%"}, {"frequency_cm-1": 180, "symmetry": "E (⊥ c)", "relative_intensity": 10, "raman_active": true, "kinetic_energy": "Se 52%, Zn 48%"}, {"frequency_cm-1": 188, "symmetry": "A1 (∥ c)", "relative_intensity": 1, "raman_active": true, "kinetic_energy": "As 55%, Se 24%"}, {"frequency_cm-1": 202, "symmetry": "A1 (∥ c)", "relative_intensity": 0, "raman_active": true, "kinetic_energy": "As 74%, Se 19%"}, {"frequency_cm-1": 252, "symmetry": "A1 (∥ c)", "relative_intensity": 7, "raman_active": true, "kinetic_energy": "Zn 49%, As 47%", "motion": "stretches Zn–As"}, {"frequency_cm-1": 351, "symmetry": "E (⊥ c)", "relative_intensity": 0, "raman_active": true, "kinetic_energy": "Al 75%, As 25%"}, {"frequency_cm-1": 354, "symmetry": "E (⊥ c)", "relative_intensity": 0, "raman_active": true, "kinetic_energy": "Al 74%, As 26%"}, {"frequency_cm-1": 355, "symmetry": "A1 (∥ c)", "relative_intensity": 46, "raman_active": true, "kinetic_energy": "Al 78%, As 20%"}, {"frequency_cm-1": 357, "symmetry": "E (⊥ c)", "relative_intensity": 0, "raman_active": true, "kinetic_energy": "Al 74%, As 26%"}, {"frequency_cm-1": 361, "symmetry": "E (⊥ c)", "relative_intensity": 100, "raman_active": true, "kinetic_energy": "Al 74%, As 26%"}, {"frequency_cm-1": 367, "symmetry": "A1 (∥ c)", "relative_intensity": 2, "raman_active": true, "kinetic_energy": "Al 93%"}, {"frequency_cm-1": 377, "symmetry": "A1 (∥ c)", "relative_intensity": 0, "raman_active": true, "kinetic_energy": "Al 83%, As 17%"}, {"frequency_cm-1": 391, "symmetry": "A1 (∥ c)", "relative_intensity": 1, "raman_active": true, "kinetic_energy": "Al 82%", "motion": "stretches Al–Se"}]}, "ground_state": {"method": "r²SCAN", "program": "dft", "energy_above_hull_meV_per_atom": 4, "magnetic_order": "none"}, "notes_on_the_results": {"notes": ["The Born charges, as means over directions and each element's atoms, are 2.01 for Zn, 2.19 for Al, −2.13 for As and −2.27 for Se."]}, "run_times": {"this_property": ["r²SCAN DFPT Γ-point phonons, permittivity and Born charges with their ground state (10 atoms, 100 k-points, further k-points of its own for the field's response): 3.7 min on 4 vCPUs (Intel Xeon 6975P-C)."]}}